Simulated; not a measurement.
{"formula": "Cu2InAlSe4", "space_group": "I-4", "property": "quasiparticle band gap", "method": {"name": "G₀W₀ from r²SCAN with the DFT code's correction for the incomplete basis, without phonons or spin–orbit coupling, but for the values that name the coupling", "program": "The DFT code, with the basis correction from", "known_error": "In our tests on 40 compounds of Cu, G₀W₀ from r²SCAN with the basis correction and the self-energy's diagonal alone missed 26 measured band gaps by 0.3 eV on average (by 14% in the median) and by 0.8 at worst, and was too wide in 6 and too narrow in 20. It lay from 0.19 eV below to 0.78 eV above the 14 measured optical gaps, which excitons can lower, and differed from them by 7% in the median. Spin–orbit coupling was included in those tests."}, "notes": ["For the gap with spin–orbit coupling, each band edge is moved as the coupling moves it in r²SCAN."], "structure": {"cell": {"a": 5.697, "c": 11.364}, "sites": [["Cu", "2a", 0, 0, 0], ["Cu", "2c", 0, 0.5, 0.25], ["In", "2b", 0, 0, 0.5], ["Al", "2d", 0, 0.5, 0.75], ["Se", "8g", 0.2337, 0.2368, 0.8681]], "relaxed_in": "r²SCAN", "starting_structure": "a calculated one from the Materials Project"}, "values": {"band_gap_eV": 1.48, "gap_type": "direct", "valence_top_at": "Γ", "conduction_bottom_at": "Γ", "least_direct_gap_eV": 1.48, "numerical_error_eV": 0.26, "quasiparticle_weight_at_valence_top": 0.69, "quasiparticle_weight_at_conduction_bottom": 0.77, "gap_between_the_same_states_in_r²SCAN_eV": 0.69, "gap_between_the_same_states_with_bare_exchange_eV": 9.3, "band_gap_with_spin_orbit_eV": 1.45, "least_direct_gap_with_spin_orbit_eV": 1.45}, "ground_state": {"method": "r²SCAN", "program": "dft", "energy_above_hull_meV_per_atom": 4, "band_gap_eV": 0.69, "magnetic_order": "none"}, "notes_on_the_results": {"notes": ["On 75 k-points, with the screening and the empty bands cut off at 100 eV, G₀W₀'s gap is an unconverged 1.02 eV between the final edge states. Extrapolating the mesh, from 32 and 75 points, changes that by +0.07 eV. The DFT code's own correction for the incomplete basis, taken from two further runs on that finer mesh, one without it and one with it and with the program's own choice of bands and screening cutoff, changes it by +0.39 eV. The numerical error is about ±0.26 eV, mostly from the basis. The basis's share of that error isn't measured for this crystal, but is taken as 40% of the correction, and at least 0.25 eV.", "The compact d levels of Cu converge very slowly with the basis in GW, so where they form a band edge, the gap rests on the DFT code's correction for that basis, and may be off by a few tenths of an eV.", "As is usual, this G₀W₀ takes only the self-energy's diagonal, and linearises the quasiparticle equation. The weights Z are from the runs without the basis correction.", "The DFT code gives the quasiparticle levels and their correction for the basis, and our own scripts extrapolate them in k-points and interpolate them onto a denser mesh of k-points."]}, "run_times": {"this_property": ["G₀W₀@r²SCAN quasiparticle energies with their ground state (8 atoms, 32 k-points, 478 bands, 100 eV screening cutoff): 43 s on 4 vCPUs (AMD EPYC).", "G₀W₀@r²SCAN quasiparticle energies with their ground state (8 atoms, 75 k-points, 478 bands, 100 eV screening cutoff): 32 s on 16 vCPUs (AMD EPYC).", "r²SCAN single point with band energies (8 atoms, 128 k-points, bands at 12 k-points): 14 s on 4 vCPUs (AMD EPYC).", "G₀W₀@r²SCAN quasiparticle energies without the basis correction, with their ground state (8 atoms, 75 k-points, 478 bands, 100 eV screening cutoff): 2.0 min on 4 vCPUs (Intel Xeon).", "G₀W₀@r²SCAN quasiparticle energies with the basis correction, with their ground state (8 atoms, 75 k-points, 308 bands, 100 eV screening cutoff): 2.3 min on 4 vCPUs (Intel Xeon).", "r²SCAN+SOC single point with band energies (8 atoms, 75 k-points, with a search for the band edges over many further k-points): 26 s on 16 vCPUs (AMD EPYC).", "Together these used 36 vCPU-minutes."]}}